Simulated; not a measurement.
{"material": "amorphous SiO₂/largely crystalline HfO₂ with an oxide layer of 75% Al and 25% Ag", "family": "dipole layers between amorphous silica and largely crystalline hafnia", "design": {"dopant": "Al", "codopant": "Ag", "share": 25}, "added_cations_1e14_per_cm2": {"Ag": 1.81, "Al": 5.44}, "method": "Learned potentials made this structure. NEP89 quenched the two films, and PET-MAD relaxed them, and then, with every mass set to 25 u, melted the middle of the stack at 5000 K, held it at 3200 K for 4.5 ps, cooled it to 1400 K in 9 ps and then to 100 K, and relaxed it. r²SCAN at 500 eV (PAW, Γ point, dipole correction) then relaxed it for up to 12 steps, towards 0.12 eV/Å. Atoms tagged 0 stayed where the potentials put them, and those tagged 2 moved as one body. The undoped stacks' and crystalline oxides' values were calculated beforehand in the DFT code, with the same PAW files. A threshold shift is the vacuum step of a blank, which is the same stack with a layer of HfO₂, less this stack's.", "check_against_measurements": "This method missed its check: for six elements, differences between mean shifts were 0.32 V off, where 0.25 was allowed and predicting no change gives 0.44. That supports a large change's direction, and not its size. The other quantities are unchecked. No measured shift was compared for Ag. Measured with Al alone, in other stacks: +40 mV for each 10¹⁴/cm² (Suarez-Segovia et al., IEEE Electron Device Letters), and +0.12 V for 0.56 nm of its oxide (Zheng et al., IEEE Transactions on Electron Devices, 2022).", "limits": "There is no silicon channel, gate metal or fixed charge, and the layer was put at the interface by hand. The potentials have no explicit long-range electrostatics. PET-MAD's energies favour large dipoles more than r²SCAN's do, so it probably exaggerates differences between layers. The slab's free faces can set its gap. The melt's height is fixed by an assumed volume for each oxide, which the added thickness mostly repeats.", "note": "This is one small glass. Its step scatters from glass to glass by 0.6 to 1.2 V, depending on the layer, so only the mean of many is a prediction. A state's shares are as the DFT code divides it among the atoms, and another division would give other shares.", "zero_of_the_shifts": "The blank only adds HfO₂ to HfO₂, which should shift nothing, yet its vacuum step lies 0.26 ± 0.05 V from that of the stack with no layer, for an unknown cause. So the zero of these shifts is unsure by about that much, and those from the blank were mostly more negative than the measured ones.", "threshold_shift_of_all_cells_V": {"mean": -0.353, "standard_error": 0.078, "cells": 125, "mean_from_the_stack_with_no_layer": -0.095}, "r2SCAN": {"vacuum_step_hafnia_less_silica_eV": -2.023, "slab_gap_eV": 3.484, "highest_filled_state_shares": {"O": 0.77, "Si": 0.04, "Hf": 0.0, "Al": 0.0, "Ag": 0.19}, "lowest_empty_state_shares": {"O": 0.39, "Si": 0.0, "Hf": 0.6, "Al": 0.0, "Ag": 0.0}, "threshold_shift_V": 0.498, "largest_force_left_eV_per_angstrom": 0.095, "dopants": {"Ag": {"effective_coordination_number": 4.25, "oxygen_bond_angstrom": 2.497, "share_of_its_oxygens_on_Si": 0.56, "share_of_its_oxygens_on_Hf": 0.44}, "Al": {"effective_coordination_number": 4.32, "oxygen_bond_angstrom": 1.813, "share_of_its_oxygens_on_Si": 0.3, "share_of_its_oxygens_on_Hf": 0.74}}, "Si_O_Si_bridges": 43, "oxygens_on_one_Si": 11, "O_O_bonds": 0}, "structure_from_the_learned_potentials": {"cell_angstrom": [10.5, 10.5, 28.0], "elements": "O Si Si O O O Si O O O O Si O Si Si O Si Si O O O Si Si O O O O O O O O O Si O O O Si Si O O O Si O O O O Si O Si O Si O O O O Si O O Si Si O O Si Si O O Si O Si O O O Hf O O Hf O O Hf O O O Hf Hf Hf O O Hf O O Hf O O Hf O O O Hf O O O O O O Hf Hf O O O O O O O O O O O Hf Hf O O O O O O Hf Hf O O Hf O O Hf Hf Hf O O O O Hf O Hf Hf Hf O Al O O O O Al Al O O Al O Al Ag O Ag O Al", "tags": "110111100111101011111011101101111001010000000011000001100111110010010000122122112221122122111222111111122111211212221221112122122211222221111221111111111111111111", "positions_angstrom": [[1.127, 2.455, 9.652], [2.425, 8.631, 9.031], [0.545, 3.571, 8.649], [0.877, 2.992, 12.382], [0.172, 4.814, 9.588], [7.174, 2.185, 11.991], [4.483, 1.807, 11.567], [4.433, 6.752, 5.062], [5.133, 9.379, 5.558], [0.194, 2.246, 15.389], [4.871, 5.504, 9.289], [9.536, 5.344, 10.542], [6.277, 3.256, 14.313], [8.955, 9.348, 6.699], [4.854, 9.5, 12.34], [5.259, 4.156, 5.118], [0.315, 9.591, 11.196], [6.571, 7.301, 14.042], [3.339, 8.955, 12.602], [5.338, 9.219, 10.821], [8.844, 4.012, 11.18], [8.358, 6.497, 7.952], [2.043, 8.546, 13.467], [5.156, 1.289, 10.145], [4.695, 3.295, 12.163], [4.256, 7.725, 7.5], [8.657, 6.39, 9.568], [10.067, 6.288, 11.679], [6.817, 6.023, 7.876], [4.919, 0.602, 12.645], [9.332, 9.588, 10.496], [4.334, 10.472, 15.501], [5.265, 10.32, 9.348], [9.848, 2.943, 7.675], [9.446, 10.3, 7.913], [5.913, 8.733, 13.373], [4.066, 5.213, 5.496], [1.361, 1.997, 11.231], [5.896, 3.523, 7.528], [5.955, 1.586, 5.603], [10.474, 4.151, 5.386], [6.244, 3.152, 5.983], [1.408, 8.662, 7.736], [2.59, 8.597, 5.495], [10.284, 9.016, 5.773], [8.441, 7.936, 7.273], [7.8, 2.865, 10.642], [8.49, 1.63, 9.808], [6.064, 0.06, 6.217], [7.864, 3.404, 5.796], [1.165, 8.214, 6.203], [2.559, 4.74, 5.049], [1.379, 4.453, 7.552], [7.055, 9.966, 9.313], [2.9, 1.611, 11.337], [1.242, 4.994, 6.0], [0.971, 6.608, 6.032], [2.739, 6.999, 9.231], [7.277, 2.221, 13.623], [8.563, 0.044, 9.342], [3.655, 9.688, 9.117], [6.87, 3.874, 9.763], [9.262, 3.897, 6.46], [3.867, 6.323, 8.289], [1.42, 8.965, 10.252], [5.434, 0.229, 7.716], [4.122, 8.143, 5.901], [0.532, 0.637, 11.528], [6.134, 4.733, 8.59], [9.126, 5.378, 7.102], [7.634, 10.082, 6.059], [3.843, 5.244, 7.095], [6.18, 10.027, 15.662], [5.51, 7.804, 21.135], [5.508, 0.028, 20.941], [0.232, 2.634, 17.468], [9.009, 7.804, 21.133], [7.261, 5.318, 22.896], [1.976, 5.252, 18.669], [0.213, 4.901, 14.199], [9.012, 0.027, 20.942], [0.259, 2.877, 22.946], [9.009, 4.025, 22.523], [9.221, 5.352, 18.796], [10.143, 6.755, 13.566], [3.758, 5.319, 22.896], [9.007, 2.554, 21.133], [9.898, 8.52, 16.462], [3.758, 8.127, 22.948], [7.259, 2.876, 22.951], [8.864, 10.375, 18.77], [0.197, 1.207, 19.201], [8.824, 6.837, 17.368], [9.011, 9.274, 22.525], [0.26, 8.126, 22.948], [0.26, 0.069, 22.899], [0.043, 9.327, 18.215], [1.991, 5.533, 15.308], [9.766, 9.935, 15.129], [8.179, 7.159, 13.72], [7.371, 1.346, 19.29], [6.496, 7.904, 15.583], [1.864, 0.986, 17.093], [0.258, 5.319, 22.896], [2.01, 4.024, 22.523], [7.003, 7.655, 17.777], [3.644, 6.69, 19.32], [5.249, 8.952, 17.675], [7.259, 0.067, 22.898], [3.764, 0.75, 19.238], [6.216, 3.568, 17.956], [9.011, 5.278, 20.939], [3.565, 4.049, 18.77], [2.01, 0.027, 20.941], [5.51, 5.278, 20.94], [5.51, 2.553, 21.136], [7.256, 9.155, 19.288], [5.51, 4.025, 22.523], [7.259, 6.689, 21.423], [5.338, 6.456, 17.464], [0.26, 7.067, 15.505], [1.381, 4.247, 16.798], [2.01, 2.553, 21.134], [8.837, 3.647, 17.69], [3.759, 2.877, 22.949], [3.759, 1.438, 21.424], [5.284, 5.014, 18.854], [7.26, 8.126, 22.95], [2.008, 5.278, 20.94], [2.01, 9.274, 22.524], [0.392, 3.976, 19.036], [0.325, 6.497, 19.275], [0.258, 6.688, 21.422], [5.51, 9.275, 22.525], [0.258, 1.438, 21.423], [2.009, 7.805, 21.132], [3.759, 0.068, 22.9], [2.749, 9.076, 17.558], [1.935, 9.359, 14.835], [1.871, 10.43, 18.797], [8.036, 9.342, 17.0], [7.258, 1.439, 21.425], [3.759, 6.689, 21.422], [5.626, 0.043, 18.843], [3.581, 4.506, 14.668], [0.011, 3.193, 13.864], [8.874, 2.467, 13.909], [2.658, 6.459, 16.971], [8.934, 1.298, 17.087], [6.249, 0.996, 17.131], [9.258, 1.087, 15.233], [7.474, 2.373, 17.723], [1.948, 6.934, 13.666], [0.54, 8.744, 12.642], [3.856, 7.586, 17.736], [7.33, 0.798, 14.529], [2.731, 10.213, 16.096], [4.387, 3.234, 16.455], [5.748, 5.994, 13.615], [7.2, 7.901, 10.636], [7.257, 6.184, 19.284], [5.021, 4.328, 13.594]]}, "structure_after_r2SCAN": {"cell_angstrom": [10.5, 10.5, 28.0], "elements": "O Si Si O O O Si O O O O Si O Si Si O Si Si O O O Si Si O O O O O O O O O Si O O O Si Si O O O Si O O O O Si O Si O Si O O O O Si O O Si Si O O Si Si O O Si O Si O O O Hf O O Hf O O Hf O O O Hf Hf Hf O O Hf O O Hf O O Hf O O O Hf O O O O O O Hf Hf O O O O O O O O O O O Hf Hf O O O O O O Hf Hf O O Hf O O Hf Hf Hf O O O O Hf O Hf Hf Hf O Al O O O O Al Al O O Al O Al Ag O Ag O Al", "tags": "110111100111101011111011101101111001010000000011000001100111110010010000122122112221122122111222111111122111211212221221112122122211222221111221111111111111111111", "positions_angstrom": [[1.183, 2.458, 9.606], [2.435, 8.652, 9.02], [0.545, 3.571, 8.649], [0.877, 3.14, 12.266], [0.177, 4.807, 9.584], [7.198, 2.239, 11.913], [4.518, 1.943, 11.493], [4.433, 6.752, 5.062], [5.133, 9.379, 5.558], [0.238, 2.454, 15.238], [4.867, 5.497, 9.289], [9.572, 5.404, 10.526], [6.302, 3.434, 14.198], [8.955, 9.348, 6.699], [4.866, 9.665, 12.26], [5.259, 4.156, 5.118], [0.33, 9.696, 11.146], [6.601, 7.477, 13.91], [3.348, 9.144, 12.492], [5.365, 9.321, 10.768], [8.848, 4.108, 11.203], [8.358, 6.497, 7.952], [2.076, 8.703, 13.369], [5.127, 1.378, 10.071], [4.764, 3.444, 12.033], [4.256, 7.725, 7.5], [8.671, 6.423, 9.562], [10.168, 6.381, 11.599], [6.817, 6.023, 7.876], [4.98, 0.755, 12.576], [9.338, 9.679, 10.494], [4.357, 10.733, 15.32], [5.255, 10.383, 9.328], [9.848, 2.943, 7.675], [9.446, 10.3, 7.913], [5.915, 8.919, 13.308], [4.066, 5.213, 5.496], [1.396, 2.082, 11.195], [5.896, 3.523, 7.528], [5.955, 1.586, 5.603], [10.474, 4.151, 5.386], [6.244, 3.152, 5.983], [1.408, 8.662, 7.736], [2.59, 8.597, 5.495], [10.284, 9.016, 5.773], [8.441, 7.936, 7.273], [7.867, 2.932, 10.603], [8.575, 1.708, 9.781], [6.064, 0.06, 6.217], [7.864, 3.404, 5.796], [1.165, 8.214, 6.203], [2.559, 4.74, 5.049], [1.379, 4.453, 7.552], [7.076, 10.073, 9.307], [2.93, 1.724, 11.373], [1.242, 4.994, 6.0], [0.971, 6.608, 6.032], [2.753, 7.022, 9.241], [7.304, 2.392, 13.525], [8.584, 0.116, 9.324], [3.648, 9.721, 9.104], [6.922, 3.912, 9.734], [9.262, 3.897, 6.46], [3.867, 6.323, 8.289], [1.419, 9.032, 10.222], [5.434, 0.229, 7.716], [4.122, 8.143, 5.901], [0.573, 0.726, 11.519], [6.134, 4.733, 8.59], [9.126, 5.378, 7.102], [7.634, 10.082, 6.059], [3.843, 5.244, 7.095], [6.186, 10.215, 15.482], [5.519, 8.114, 20.916], [5.518, 0.338, 20.723], [0.24, 2.91, 17.291], [9.019, 8.114, 20.915], [7.271, 5.628, 22.677], [1.998, 5.538, 18.464], [0.262, 5.094, 14.087], [9.021, 0.337, 20.723], [0.268, 3.187, 22.727], [9.019, 4.335, 22.304], [9.236, 5.629, 18.589], [10.158, 6.942, 13.449], [3.768, 5.628, 22.678], [9.017, 2.863, 20.915], [9.945, 8.765, 16.302], [3.768, 8.436, 22.73], [7.268, 3.186, 22.733], [8.862, 10.652, 18.564], [0.223, 1.508, 18.997], [8.838, 7.1, 17.174], [9.02, 9.584, 22.306], [0.269, 8.436, 22.729], [0.27, 0.379, 22.68], [0.058, 9.618, 18.046], [2.062, 5.709, 15.127], [9.835, 10.168, 14.97], [8.193, 7.358, 13.535], [7.381, 1.639, 19.077], [6.562, 8.083, 15.444], [1.916, 1.255, 16.901], [0.268, 5.629, 22.678], [2.019, 4.334, 22.304], [7.02, 7.914, 17.587], [3.644, 6.994, 19.115], [5.276, 9.229, 17.443], [7.269, 0.377, 22.68], [3.78, 1.047, 19.029], [6.238, 3.841, 17.757], [9.02, 5.588, 20.72], [3.581, 4.338, 18.592], [2.02, 0.337, 20.723], [5.519, 5.588, 20.721], [5.519, 2.863, 20.917], [7.255, 9.446, 19.084], [5.519, 4.335, 22.304], [7.268, 6.999, 21.204], [5.344, 6.724, 17.277], [0.284, 7.298, 15.35], [1.434, 4.478, 16.643], [2.019, 2.862, 20.915], [8.85, 3.922, 17.48], [3.769, 3.187, 22.73], [3.768, 1.748, 21.206], [5.306, 5.273, 18.644], [7.269, 8.436, 22.731], [2.018, 5.588, 20.721], [2.019, 9.584, 22.305], [0.392, 4.274, 18.846], [0.335, 6.793, 19.051], [0.268, 6.998, 21.203], [5.52, 9.584, 22.306], [0.267, 1.748, 21.204], [2.018, 8.114, 20.913], [3.769, 0.378, 22.681], [2.774, 9.343, 17.388], [1.972, 9.537, 14.719], [1.882, 10.712, 18.596], [8.066, 9.596, 16.801], [7.268, 1.748, 21.206], [3.768, 6.999, 21.203], [5.628, 0.336, 18.619], [3.63, 4.661, 14.516], [0.028, 3.402, 13.734], [8.881, 2.71, 13.815], [2.696, 6.719, 16.756], [8.941, 1.56, 16.905], [6.267, 1.264, 16.919], [9.295, 1.303, 15.084], [7.488, 2.648, 17.504], [2.035, 7.097, 13.548], [0.549, 8.859, 12.593], [3.871, 7.855, 17.53], [7.396, 0.974, 14.406], [2.763, 10.47, 15.919], [4.356, 3.228, 16.282], [5.785, 6.167, 13.483], [7.239, 7.996, 10.578], [7.269, 6.458, 19.083], [5.063, 4.497, 13.451]]}, "run_times": ["melt and quench of 2 cells with the learned potential PET-MAD, 64 runs (162 atoms): 2,179 to 6,500 s each on 4 vCPUs (AMD EPYC, Intel Xeon).", "r²SCAN relaxation, 127 runs (162 atoms): 92 to 948 s each on 16 vCPUs (AMD EPYC, Intel Xeon).", "HSE06 single point, 4 runs (162 atoms): 328 to 1,134 s each on 16 vCPUs (AMD EPYC, Intel Xeon)."]}